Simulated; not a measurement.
{"formula": "ScAg2Zn", "space_group": "F-43m", "property": "optical response and colour of a metal", "method": {"name": "r²SCAN", "program": "dft", "known_error": "In our tests on 21 metals, its reflectance near 633 nm missed the measured one by 4 percentage points in the median, but by 19 to 28 in copper, TiN and AuAl₂, and in an earlier test by 38 in VN."}, "notes": ["The spectrum is that of independent particles, without local fields or spin–orbit coupling. The free electrons' damping isn't calculated, but taken as 0.1 eV. The transitions between bands are smeared by 0.1 eV, and their lifetimes, which would smooth peaks and dips, are left out.", "A reflectance is a flat surface's at normal incidence, and the colour is that of its mirror reflection in daylight. They and ε are means over polarisations. The film is free-standing and has that mean ε, and the sunlight is AM1.5G. The sphere is far smaller than the wavelength, and a value for a range is a mean over photon energy. The dip is the lowest clear local minimum from 390 to 750 nm, and its place is only rough.", "r²SCAN puts the filled d bands of Ag too high, so any transitions from them begin too low, in a true metal by some tenths of an eV.", "The lowest plasmon is taken as the first energy at which ε₁ rises through zero with an ε₂ under 2, or under 5 if that zero is sharp. The strongest peak of energy loss can lie far higher. Over 8 eV ε₁ often grazes zero, so the plasmon can be many eV wide, and another zero could have counted. Its energy hasn't been tested against measurement."], "values": {"unscreened_plasma_energy_of_free_electrons_eV": 5.32, "lowest_plasmon_eV": 11.24, "interband_onset_eV": null, "reflectance_percent": {"450 nm": 38, "550 nm": 47, "633 nm": 54, "650 nm": 58}, "permittivity_at_633_nm": {"ε1": -4.6, "ε2": 8.0}, "dip_in_reflectance": {"wavelength_nm": 420, "reflectance_percent": 33}, "interband_ε2": {"0.5 eV": 46, "0.75 eV": 35, "1 eV": 31, "1.25 eV": 20, "1.5 eV": 15, "2 eV": 7.8, "3 eV": 7.3, "5 eV": 7.8}, "plasmonic_quality_−ε1/ε2_at_633_nm": 0.58, "colour_CIELAB": {"L*": 74, "a*": 1, "b*": 10, "C*": 10}, "sunlight_absorbed_by_an_opaque_piece_percent": 37, "daylight_through_a_10_nm_film_percent": 44, "absorption_of_a_small_sphere_in_water_um2_per_um3": {"400 to 700 nm": 29, "700 to 1350 nm": 5.3}, "mean_interband_ε2_from_800_to_2500_nm": 28}, "structure": {"cell": {"a": 6.533}, "sites": [["Sc", "4a", 0, 0, 0], ["Ag", "4b", 0.5, 0.5, 0.5], ["Ag", "4c", 0.25, 0.25, 0.25], ["Zn", "4d", 0.75, 0.75, 0.75]], "relaxed_in": "r²SCAN", "starting_structure": "a calculated one from the Open Quantum Materials Database"}, "ground_state": {"method": "r²SCAN", "program": "dft", "energy_above_hull_meV_per_atom": 85, "magnetic_order": "none"}, "notes_on_the_results": {"notes": ["The mean ε₁ first rises through zero at 2.80 eV, but with an ε₂ of 6.6 that is too damped to count as a plasmon. The lowest zero that is sharp, or has little loss, is the plasmon at 11.24 eV.", "Up to 8 eV, the mean ε₂ of the transitions between bands has local peaks of 8.6 at 3.2 eV and 15 at 4.2 eV. It is already over 1 at 0.3 eV, the lowest energy that is looked at, so no onset is given. A clear window, in which it stays under 1 just above the plasmon, is looked for only where the plasmon lies under 5 eV.", "Between 0.5 and 5 eV, a small sphere of it in water absorbs with its most prominent peak at 3.40 eV, where its cross-section for each volume is 41 μm² per μm³ and ε is 0.27 + 6.7i. By 5 eV that cross-section has risen further, to 67. The sphere's plasmon needs ε₁ near −3.5 and a small ε₂.", "The remaining notes are on the crystal's structure and ground state.", "Another structure of this formula, one built by analogy with a form of ScMgAg₂, in space group Fm-3m, lies 21 meV per atom below the crystal."]}, "run_times": {"this_property": ["r²SCAN single point with independent-particle optics (4 atoms, 1,024 k-points, 59 bands, k·p interpolation between the k-points): 22 s on 4 vCPUs (AMD EPYC)."]}}